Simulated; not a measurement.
{"material": "Rh₃Te₂ on AlN(0001)", "family": "contacts to nitride semiconductors", "design": {"semiconductor": "AlN", "face": "(0001)", "contact": "Rh3Te2"}, "name": "Rh₃Te₂ on AlN(0001)", "semiconductor": "AlN", "semiconductor_face": "(0001)", "contact": "Rh3Te2", "contact_structure": "relaxed from COD 2310516", "contact_space_group": "Cmcm", "spin": "none, so any magnetic order is left out", "terminating_element": null, "segregated_element": null, "method": "Periodic cells of alternating semiconductor and contact, each with two interfaces and its own orientation of the contact, which takes the strain. The learned potential PET-MAD chose each cell's endings and arrangement. Our DFT code then relaxed all but the semiconductor's middle in r²SCAN (PAW, 480 eV). A barrier joins r²SCAN's Fermi level to the bulk's HSE06 band edges through the electrostatic potential in that middle, with spin–orbit coupling in the valence edge. It is the named face's, and the interface energy is the mean of that face's and the opposite one's. The interface energy is against the bulk semiconductor and the strained contact, whose strain energy is the learned potential's, at the chemical potentials given, which are in the middle of any range that is left free, and against the pure element for any added atoms. That with no reservoir has each cell at the potentials that favour it least, of those that the two crystals allow. A relaxation has settled once its forces are under 0.12 eV/Å and the next step promises under 0.03 eV, or once they are under 0.35 eV/Å and two steps have gained under 0.03 eV.", "check_against_measurements": {"summary": "This method failed its comparison with measurements on such contacts. Against published electron barriers of 13 contacts on GaN and AlN, it was 1.16 eV off (root mean square), though studies of n-type and p-type layers differ by more than that among themselves. Within one study, the difference between two contacts was 1.00 eV off, which is worse than the 0.42 eV of predicting none. AlGaN₂, BN, most compounds and interface energies are unchecked. That comparison came before the search was made to favour stoichiometric faces, and a rerun of most of its cases was still worse than predicting none. The calculated gaps of GaN and AlN are 3.15 and 5.61 eV, against a measured 3.43 (Liu et al., MRS Proceedings) and 6.02 (Physical Review B 82, 075208, 2010). So these values are this method's, and aren't known to be a real contact's.", "properties": {}}, "notes": ["on this polar face the barrier is rough, as the potential's slope in the semiconductor's middle is followed in a straight line to the face", "every interface is clean and at 0 K; the search lets the outer 3 to 4 Å of each crystal mix, which for a reactive metal can take up most or all of the contact, as that may be only 11 Å thick", "the search is short and can miss the lowest arrangement, and the barriers have no image lowering or band bending", "the k-mesh is shifted to leave out the zone's centre, so states at a band's very edge aren't sampled; a negative barrier means that the Fermi level lies in the band, and its size is rough", "VASP supplied the band edges' small steps from the k-mesh to the true extrema, and the spin–orbit shift", "in choosing the cells, any more or less N than a stoichiometric face has was priced at whichever end of the semiconductor's range of chemical potentials favours it least", "the search could add or remove outer atoms, so the element that meets the contact needn't be the one that usually ends this face"], "electron_barrier_eV": 2.28, "hole_barrier_eV": 3.33, "hse06_band_gap_eV": 5.61, "interface_energy_J_per_m2": 2.12, "interface_energy_with_no_reservoir_J_per_m2": 2.22, "values_are": "means over the cells", "cells_without_a_result": 0, "barrier_standard_error_eV": 0.19, "barrier_standard_error_is": "from the 0.27 eV by which such a contact's cells usually scatter", "chemical_potentials_against_the_elements_eV": {"Al": -1.63, "N": -1.63, "Rh": -0.23, "Te": -0.35}, "cells": [{"contact_face": "(001)", "contact_strains_percent": [-0.9, -3.4], "area_angstrom2": 66.8, "formula": "Al72N72Rh38Te28", "electron_barrier_eV": 2.35, "hole_barrier_eV": 3.26, "interface_energy_J_per_m2": 2.18, "rough_electron_barrier_at_the_opposite_face_eV": 3.18, "k_mesh": [4, 4, 1], "largest_force_eV_per_angstrom": 0.062, "relaxation_settled": true, "thickest_mixed_layer_angstrom": 0.0, "contact_atoms": 66, "contact_atoms_over_3.6_angstrom_from_the_semiconductors": 51, "structure_from_the_learned_potential": {"lattice_angstrom": [[-1.553, 8.069, 0.0], [-7.765, -2.69, 0.0], [-3.608, 0.176, 41.31]], "species": ["Te", "Te", "Te", "Rh", "Rh", "Rh", "Te", "Te", "Rh", "Te", "Rh", "Rh", "Rh", "Te", "N", "N", "N", "N", "N", "N", "N", "N", "Al", "Al", "Al", "Al", "Al", "Al", "Al", "Al", "N", "N", "N", "N", "N", "N", "N", "N", "Al", "Al", "Al", "Al", "Al", "Al", "Al", "Al", "N", "N", "N", "N", "N", "N", "N", "N", "Al", "Al", "Al", "Al", "Al", "Al", "Al", "Al", "N", "N", "N", "N", "N", "N", "N", "N", "Al", "Al", "Al", "Al", "Al", "Al", "Al", "Al", "N", "N", "N", "N", "N", "N", "N", "N", "Al", "Al", "Al", "Al", "Al", "Al", "Al", "Al", "N", "N", "N", "N", "N", "N", "N", "N", "Al", "Al", "Al", "Al", "Al", "Al", "Al", "Al", "N", "N", "N", "N", "N", "N", "N", "N", "Al", "Al", "Al", "Al", "Al", "Al", "Al", "Al", "N", "N", "N", "N", "N", "N", "N", "N", "Al", "Al", "Al", "Al", "Al", "Al", "Al", "Al", "N", "N", "N", "N", "N", "N", "N", "N", "Al", "Al", "Al", "Al", "Al", "Al", "Al", "Al", "Rh", "Rh", "Te", "Te", "Te", "Rh", "Rh", "Te", "Te", "Rh", "Rh", "Te", "Rh", "Rh", "Rh", "Rh", "Te", "Te", "Te", "Rh", "Rh", "Rh", "Te", "Te", "Te", "Rh", "Rh", "Rh", "Rh", "Rh", "Rh", "Te", "Te", "Te", "Rh", "Rh", "Rh", "Rh", "Rh", "Rh", "Te", "Te", "Te", "Rh", "Rh", "Rh", "Te", "Te", "Te", "Rh", "Rh", "Rh"], "cartesian_positions_angstrom": [[-2.793, 0.68, -14.916], [-5.654, 2.622, -14.847], [-8.96, 4.408, -14.82], [-6.963, 0.367, -14.81], [-4.275, -1.39, -14.752], [-1.464, 4.517, -13.665], [-5.742, -0.373, -12.572], [-3.648, 5.442, -12.459], [-3.099, -0.065, -12.393], [-1.568, 2.186, -12.373], [-4.951, 2.801, -12.346], [-9.075, 5.447, -12.328], [-6.187, 5.436, -12.243], [-7.557, 3.169, -12.217], [-3.135, 5.369, -10.312], [-1.548, 2.658, -10.281], [-6.198, -0.008, -10.225], [-3.106, -0.013, -10.236], [-4.661, 2.694, -10.228], [-7.751, -2.683, -10.203], [-7.767, 2.717, -10.188], [-6.218, 5.369, -10.112], [-1.579, 4.471, -9.724], [-3.102, 7.195, -9.71], [-3.146, 1.764, -9.689], [-6.173, 1.775, -9.668], [-7.729, -0.914, -9.663], [-4.639, -0.904, -9.644], [-4.686, 4.453, -9.646], [-7.779, 4.542, -9.577], [-1.56, 4.477, -7.831], [-3.101, 7.163, -7.796], [-3.104, 1.792, -7.789], [-6.217, 1.791, -7.774], [-7.768, -0.89, -7.771], [-4.647, 4.478, -7.756], [-4.656, -0.891, -7.747], [-7.771, 4.481, -7.715], [-1.56, 2.689, -7.18], [-3.097, -0.002, -7.177], [-3.103, 5.381, -7.176], [-4.657, 2.684, -7.171], [-7.77, 2.68, -7.17], [-6.211, 0.0, -7.166], [-0.013, 0.003, -7.161], [-6.202, 5.382, -7.158], [-6.214, -0.001, -5.272], [-7.77, 2.682, -5.278], [-3.101, 0.0, -5.279], [-4.659, 2.685, -5.275], [-6.208, 5.378, -5.265], [-0.006, 0.002, -5.27], [-1.556, 2.694, -5.285], [-3.1, 5.378, -5.281], [-7.767, -0.895, -4.678], [-1.554, 4.481, -4.674], [-4.657, -0.896, -4.68], [-6.213, 1.791, -4.678], [-7.766, 4.482, -4.683], [-3.106, 7.172, -4.676], [-3.106, 1.791, -4.68], [-4.656, 4.48, -4.68], [-7.765, -0.897, -2.781], [-1.553, 4.483, -2.781], [-4.659, -0.897, -2.781], [-6.212, 1.793, -2.781], [-7.765, 4.483, -2.781], [-3.106, 7.173, -2.781], [-3.106, 1.793, -2.781], [-4.659, 4.483, -2.781], [-6.212, 0.0, -2.193], [-7.765, 2.69, -2.193], [-3.106, 0.0, -2.193], [-4.659, 2.69, -2.193], [-6.212, 5.38, -2.193], [0.0, 0.0, -2.193], [-1.553, 2.69, -2.193], [-3.106, 5.38, -2.193], [-6.212, 0.0, -0.294], [-7.765, 2.69, -0.294], [-3.106, 0.0, -0.294], [-4.659, 2.69, -0.294], [-6.212, 5.38, -0.294], [0.0, 0.0, -0.294], [-1.553, 2.69, -0.294], [-3.106, 5.38, -0.294], [-7.765, -0.897, 0.294], [-1.553, 4.483, 0.294], [-4.659, -0.897, 0.294], [-6.212, 1.793, 0.294], [-7.765, 4.483, 0.294], [-3.106, 7.173, 0.294], [-3.106, 1.793, 0.294], [-4.659, 4.483, 0.294], [-7.765, -0.897, 2.193], [-1.553, 4.483, 2.193], [-4.659, -0.897, 2.193], [-6.212, 1.793, 2.193], [-7.765, 4.483, 2.193], [-3.106, 7.173, 2.193], [-3.106, 1.793, 2.193], [-4.659, 4.483, 2.193], [-6.212, 0.0, 2.781], [-7.765, 2.69, 2.781], [-3.106, 0.0, 2.781], [-4.659, 2.69, 2.781], [-6.212, 5.38, 2.781], [0.0, 0.0, 2.781], [-1.553, 2.69, 2.781], [-3.106, 5.38, 2.781], [-6.217, 0.003, 4.679], [-7.767, 2.694, 4.684], [-3.096, -0.002, 4.699], [-4.663, 2.693, 4.691], [-6.218, 5.373, 4.688], [0.003, -0.005, 4.712], [-1.553, 2.696, 4.681], [-3.102, 5.38, 4.709], [-7.77, -0.889, 5.253], [-1.539, 4.482, 5.268], [-4.667, -0.899, 5.234], [-6.222, 1.795, 5.255], [-7.759, 4.472, 5.28], [-3.1, 7.169, 5.278], [-3.104, 1.803, 5.248], [-4.664, 4.487, 5.261], [-4.672, -0.898, 7.124], [-3.108, 1.808, 7.153], [-6.231, 1.794, 7.16], [-7.776, -0.882, 7.158], [-4.665, 4.497, 7.185], [-1.524, 4.477, 7.186], [-3.095, 7.166, 7.259], [-7.752, 4.469, 7.225], [-3.154, 0.017, 7.679], [-4.682, 2.684, 7.697], [-6.209, 0.001, 7.718], [-7.73, -2.648, 7.712], [-3.078, 5.327, 7.719], [-6.212, 5.417, 7.754], [-1.56, 2.692, 7.768], [-7.753, 2.666, 7.825], [-4.697, 2.699, 9.588], [-3.117, -0.005, 9.586], [-6.194, -0.035, 9.586], [-1.598, 2.684, 9.687], [-6.21, 5.439, 9.7], [-3.08, 5.354, 9.681], [-0.002, 0.048, 9.676], [-7.745, 2.679, 9.817], [-3.113, 7.173, 9.795], [-4.671, 4.486, 10.092], [-3.186, 1.761, 10.184], [-7.765, 4.514, 10.171], [-7.75, -0.807, 10.267], [-6.156, 1.674, 10.374], [-4.637, -0.785, 10.435], [-1.552, 4.443, 10.482], [-4.567, 1.1, 12.328], [-7.262, 0.045, 12.643], [-4.721, 3.79, 12.719], [-7.844, 5.651, 12.713], [-1.895, 1.68, 12.83], [-2.102, 4.285, 12.992], [-5.449, 6.441, 13.095], [-3.097, 6.423, 14.409], [-7.772, 2.026, 14.453], [-6.484, 4.257, 14.66], [-0.277, 0.585, 14.644], [-4.776, 0.156, 14.753], [-3.545, 2.443, 14.76], [-5.16, 6.323, 16.141], [-2.148, 4.57, 16.084], [-6.952, 0.144, 16.102], [-4.723, 3.756, 16.695], [-1.66, 1.907, 16.538], [-7.833, 5.555, 16.613], [-7.287, 2.919, 17.049], [-4.203, 1.077, 17.144], [-2.601, 7.362, 17.06], [-3.197, -0.824, 18.593], [-1.662, 5.436, 18.555], [-6.376, 0.969, 18.577], [-6.099, 5.035, 18.6], [-2.884, 3.164, 18.589], [-7.696, -1.246, 18.589], [-7.295, 2.909, 20.084], [-4.209, 1.108, 20.113], [-2.607, 7.353, 20.11], [-4.73, 3.74, 20.546], [-1.663, 1.898, 20.669], [-7.841, 5.534, 20.588], [-5.276, 6.358, 21.032], [-2.182, 4.545, 21.022], [-6.885, 0.075, 21.015], [-6.464, 4.257, 22.554], [-3.533, 2.528, 22.602], [-0.239, 0.58, 22.594], [-7.777, 2.042, 22.513], [-4.738, 0.224, 22.526], [-3.139, 6.455, 22.569], [-5.314, 6.397, 24.035], [-2.096, 4.551, 24.024], [-6.928, 0.062, 23.989], [-4.712, 3.831, 24.788], [-1.706, 1.889, 24.501], [-7.849, 5.492, 24.646], [-7.165, 2.864, 24.965], [-4.28, 1.111, 24.967], [-2.658, 7.359, 25.058]]}, "structure_relaxed_in_r2scan": {"lattice_angstrom": [[-1.553, 8.069, 0.0], [-7.765, -2.69, 0.0], [-3.555, 0.19, 41.347]], "species": ["Te", "Te", "Te", "Rh", "Rh", "Rh", "Te", "Te", "Rh", "Te", "Rh", "Rh", "Rh", "Te", "N", "N", "N", "N", "N", "N", "N", "N", "Al", "Al", "Al", "Al", "Al", "Al", "Al", "Al", "N", "N", "N", "N", "N", "N", "N", "N", "Al", "Al", "Al", "Al", "Al", "Al", "Al", "Al", "N", "N", "N", "N", "N", "N", "N", "N", "Al", "Al", "Al", "Al", "Al", "Al", "Al", "Al", "N", "N", "N", "N", "N", "N", "N", "N", "Al", "Al", "Al", "Al", "Al", "Al", "Al", "Al", "N", "N", "N", "N", "N", "N", "N", "N", "Al", "Al", "Al", "Al", "Al", "Al", "Al", "Al", "N", "N", "N", "N", "N", "N", "N", "N", "Al", "Al", "Al", "Al", "Al", "Al", "Al", "Al", "N", "N", "N", "N", "N", "N", "N", "N", "Al", "Al", "Al", "Al", "Al", "Al", "Al", "Al", "N", "N", "N", "N", "N", "N", "N", "N", "Al", "Al", "Al", "Al", "Al", "Al", "Al", "Al", "N", "N", "N", "N", "N", "N", "N", "N", "Al", "Al", "Al", "Al", "Al", "Al", "Al", "Al", "Rh", "Rh", "Te", "Te", "Te", "Rh", "Rh", "Te", "Te", "Rh", "Rh", "Te", "Rh", "Rh", "Rh", "Rh", "Te", "Te", "Te", "Rh", "Rh", "Rh", "Te", "Te", "Te", "Rh", "Rh", "Rh", "Rh", "Rh", "Rh", "Te", "Te", "Te", "Rh", "Rh", "Rh", "Rh", "Rh", "Rh", "Te", "Te", "Te", "Rh", "Rh", "Rh", "Te", "Te", "Te", "Rh", "Rh", "Rh"], "cartesian_positions_angstrom": [[-2.796, 0.659, -14.947], [-5.649, 2.621, -14.861], [-8.962, 4.448, -14.804], [-6.982, 0.387, -14.884], [-4.258, -1.407, -14.776], [-1.402, 4.567, -13.644], [-5.755, -0.398, -12.689], [-3.588, 5.468, -12.428], [-3.111, -0.019, -12.396], [-1.511, 2.174, -12.369], [-4.98, 2.756, -12.337], [-9.034, 5.39, -12.302], [-6.127, 5.458, -12.274], [-7.522, 3.172, -12.194], [-3.132, 5.372, -10.297], [-1.548, 2.653, -10.283], [-6.208, -0.002, -10.133], [-3.104, -0.01, -10.24], [-4.661, 2.694, -10.214], [-7.75, -2.685, -10.164], [-7.759, 2.731, -10.169], [-6.209, 5.375, -10.108], [-1.571, 4.473, -9.73], [-3.103, 7.198, -9.7], [-3.146, 1.765, -9.696], [-6.172, 1.768, -9.654], [-7.723, -0.912, -9.646], [-4.653, -0.893, -9.657], [-4.685, 4.456, -9.646], [-7.769, 4.551, -9.569], [-1.557, 4.477, -7.821], [-3.105, 7.16, -7.776], [-3.103, 1.791, -7.778], [-6.217, 1.806, -7.743], [-7.781, -0.892, -7.738], [-4.642, 4.48, -7.741], [-4.649, -0.893, -7.73], [-7.767, 4.486, -7.694], [-1.562, 2.69, -7.176], [-3.099, -0.002, -7.177], [-3.101, 5.38, -7.176], [-4.655, 2.687, -7.171], [-7.769, 2.685, -7.167], [-6.211, 0.002, -7.186], [-0.015, 0.003, -7.162], [-6.197, 5.386, -7.16], [-6.213, -0.0, -5.271], [-7.772, 2.683, -5.267], [-3.1, 0.003, -5.27], [-4.657, 2.687, -5.267], [-6.206, 5.378, -5.257], [-0.006, 0.002, -5.261], [-1.558, 2.697, -5.274], [-3.099, 5.38, -5.273], [-7.766, -0.892, -4.687], [-1.554, 4.483, -4.676], [-4.658, -0.894, -4.688], [-6.213, 1.79, -4.687], [-7.766, 4.483, -4.688], [-3.106, 7.173, -4.68], [-3.106, 1.793, -4.682], [-4.655, 4.481, -4.684], [-7.765, -0.897, -2.781], [-1.553, 4.483, -2.781], [-4.659, -0.897, -2.781], [-6.212, 1.793, -2.781], [-7.765, 4.483, -2.781], [-3.106, 7.173, -2.781], [-3.106, 1.793, -2.781], [-4.659, 4.483, -2.781], [-6.212, 0.0, -2.193], [-7.765, 2.69, -2.193], [-3.106, 0.0, -2.193], [-4.659, 2.69, -2.193], [-6.212, 5.38, -2.193], [0.0, 0.0, -2.193], [-1.553, 2.69, -2.193], [-3.106, 5.38, -2.193], [-6.212, 0.0, -0.294], [-7.765, 2.69, -0.294], [-3.106, 0.0, -0.294], [-4.659, 2.69, -0.294], [-6.212, 5.38, -0.294], [0.0, 0.0, -0.294], [-1.553, 2.69, -0.294], [-3.106, 5.38, -0.294], [-7.765, -0.897, 0.294], [-1.553, 4.483, 0.294], [-4.659, -0.897, 0.294], [-6.212, 1.793, 0.294], [-7.765, 4.483, 0.294], [-3.106, 7.173, 0.294], [-3.106, 1.793, 0.294], [-4.659, 4.483, 0.294], [-7.765, -0.897, 2.193], [-1.553, 4.483, 2.193], [-4.659, -0.897, 2.193], [-6.212, 1.793, 2.193], [-7.765, 4.483, 2.193], [-3.106, 7.173, 2.193], [-3.106, 1.793, 2.193], [-4.659, 4.483, 2.193], [-6.212, 0.0, 2.781], [-7.765, 2.69, 2.781], [-3.106, 0.0, 2.781], [-4.659, 2.69, 2.781], [-6.212, 5.38, 2.781], [0.0, 0.0, 2.781], [-1.553, 2.69, 2.781], [-3.106, 5.38, 2.781], [-6.218, 0.002, 4.675], [-7.769, 2.693, 4.68], [-3.1, -0.004, 4.686], [-4.664, 2.692, 4.685], [-6.218, 5.372, 4.682], [0.003, -0.005, 4.698], [-1.554, 2.694, 4.677], [-3.103, 5.377, 4.694], [-7.771, -0.893, 5.263], [-1.543, 4.482, 5.279], [-4.666, -0.901, 5.244], [-6.225, 1.795, 5.267], [-7.762, 4.472, 5.292], [-3.102, 7.167, 5.277], [-3.106, 1.798, 5.255], [-4.663, 4.487, 5.269], [-4.671, -0.9, 7.124], [-3.114, 1.798, 7.147], [-6.234, 1.793, 7.16], [-7.78, -0.892, 7.157], [-4.662, 4.498, 7.177], [-1.532, 4.477, 7.187], [-3.099, 7.163, 7.212], [-7.759, 4.469, 7.221], [-3.142, 0.004, 7.699], [-4.682, 2.684, 7.718], [-6.212, -0.004, 7.735], [-7.75, -2.662, 7.742], [-3.083, 5.342, 7.75], [-6.213, 5.412, 7.775], [-1.566, 2.686, 7.783], [-7.756, 2.665, 7.852], [-4.692, 2.705, 9.582], [-3.111, -0.018, 9.585], [-6.196, -0.04, 9.587], [-1.605, 2.678, 9.677], [-6.217, 5.434, 9.693], [-3.084, 5.359, 9.689], [-0.017, 0.031, 9.677], [-7.748, 2.671, 9.823], [-3.124, 7.169, 9.916], [-4.68, 4.481, 10.135], [-3.194, 1.752, 10.212], [-7.767, 4.511, 10.2], [-7.754, -0.809, 10.287], [-6.138, 1.672, 10.404], [-4.641, -0.79, 10.447], [-1.552, 4.419, 10.493], [-4.568, 1.086, 12.36], [-7.296, 0.071, 12.632], [-4.764, 3.734, 12.755], [-7.869, 5.657, 12.722], [-1.881, 1.685, 12.853], [-2.124, 4.279, 12.994], [-5.464, 6.409, 13.034], [-3.098, 6.422, 14.403], [-7.777, 2.026, 14.468], [-6.51, 4.27, 14.712], [-0.254, 0.562, 14.684], [-4.744, 0.104, 14.753], [-3.509, 2.409, 14.785], [-5.141, 6.318, 16.169], [-2.155, 4.598, 16.111], [-6.9, 0.141, 16.13], [-4.71, 3.75, 16.697], [-1.622, 1.933, 16.557], [-7.824, 5.555, 16.665], [-7.26, 2.925, 17.06], [-4.173, 1.072, 17.132], [-2.606, 7.399, 17.065], [-3.175, -0.792, 18.615], [-1.639, 5.482, 18.567], [-6.33, 1.008, 18.6], [-6.081, 5.044, 18.619], [-2.833, 3.17, 18.594], [-7.68, -1.218, 18.611], [-7.307, 2.93, 20.131], [-4.168, 1.111, 20.158], [-2.6, 7.377, 20.155], [-4.72, 3.734, 20.547], [-1.637, 1.928, 20.699], [-7.817, 5.544, 20.625], [-5.258, 6.344, 21.028], [-2.203, 4.575, 21.012], [-6.866, 0.094, 21.02], [-6.412, 4.243, 22.606], [-3.526, 2.548, 22.639], [-0.215, 0.589, 22.621], [-7.799, 2.032, 22.525], [-4.719, 0.216, 22.537], [-3.133, 6.46, 22.595], [-5.267, 6.441, 24.058], [-2.12, 4.591, 24.051], [-6.887, 0.058, 23.988], [-4.715, 3.858, 24.791], [-1.671, 1.895, 24.501], [-7.803, 5.493, 24.676], [-7.151, 2.805, 24.963], [-4.242, 1.13, 24.98], [-2.627, 7.386, 25.087]]}}, {"contact_face": "(001)", "contact_strains_percent": [0.8, -5.0], "area_angstrom2": 66.8, "formula": "Al72N72Rh29Te21", "electron_barrier_eV": 2.2, "hole_barrier_eV": 3.41, "interface_energy_J_per_m2": 2.07, "rough_electron_barrier_at_the_opposite_face_eV": 3.61, "k_mesh": [4, 4, 1], "largest_force_eV_per_angstrom": 0.127, "relaxation_settled": true, "thickest_mixed_layer_angstrom": 0.0, "contact_atoms": 50, "contact_atoms_over_3.6_angstrom_from_the_semiconductors": 36, "structure_from_the_learned_potential": {"lattice_angstrom": [[-6.212, 0.0, 0.0], [3.106, -10.759, 0.0], [-2.577, 4.56, 36.584]], "species": ["Rh", "Te", "Rh", "Te", "Rh", "Te", "Rh", "Rh", "Te", "Te", "Te", "Rh", "Rh", "Rh", "N", "N", "N", "N", "N", "N", "N", "N", "Al", "Al", "Al", "Al", "Al", "Al", "Al", "Al", "N", "N", "N", "N", "N", "N", "N", "N", "Al", "Al", "Al", "Al", "Al", "Al", "Al", "Al", "N", "N", "N", "N", "N", "N", "N", "N", "Al", "Al", "Al", "Al", "Al", "Al", "Al", "Al", "N", "N", "N", "N", "N", "N", "N", "N", "Al", "Al", "Al", "Al", "Al", "Al", "Al", "Al", "N", "N", "N", "N", "N", "N", "N", "N", "Al", "Al", "Al", "Al", "Al", "Al", "Al", "Al", "N", "N", "N", "N", "N", "N", "N", "N", "Al", "Al", "Al", "Al", "Al", "Al", "Al", "Al", "N", "N", "N", "N", "N", "N", "N", "N", "Al", "Al", "Al", "Al", "Al", "Al", "Al", "Al", "N", "N", "N", "N", "N", "N", "N", "N", "Al", "Al", "Al", "Al", "Al", "Al", "Al", "Al", "N", "N", "N", "N", "N", "N", "N", "N", "Al", "Al", "Al", "Al", "Al", "Al", "Al", "Al", "Rh", "Te", "Te", "Te", "Rh", "Rh", "Te", "Te", "Te", "Rh", "Rh", "Rh", "Rh", "Rh", "Rh", "Te", "Te", "Te", "Rh", "Rh", "Rh", "Rh", "Rh", "Rh", "Te", "Te", "Te", "Rh", "Rh", "Rh", "Te", "Te", "Te", "Rh", "Rh", "Rh"], "cartesian_positions_angstrom": [[-4.382, -5.91, -14.428], [-0.943, -8.577, -14.411], [-5.402, -1.995, -14.225], [-1.78, -5.055, -14.259], [-3.517, -8.98, -14.285], [-2.936, -1.372, -14.086], [0.435, -9.955, -12.562], [-1.312, -2.88, -12.502], [-0.224, -0.187, -12.459], [-4.84, -3.584, -12.318], [1.676, -7.595, -12.27], [-0.119, -5.632, -12.232], [-1.888, -8.008, -12.163], [-3.019, -5.402, -12.1], [0.027, -10.716, -10.392], [-1.557, -2.695, -10.318], [-0.001, -0.017, -10.291], [-4.683, -2.746, -10.296], [1.567, -8.029, -10.115], [-0.007, -5.403, -10.115], [-1.559, -8.065, -10.129], [-3.108, -5.384, -10.037], [-4.602, -0.891, -9.81], [-1.597, -0.916, -9.75], [-0.008, -8.983, -9.695], [-3.072, -3.582, -9.67], [-0.061, -3.596, -9.649], [-3.091, -8.968, -9.641], [-1.554, -6.287, -9.601], [1.544, -6.241, -9.53], [-4.65, -0.904, -7.875], [-1.555, -0.9, -7.831], [0.003, -8.978, -7.776], [-3.104, -3.562, -7.766], [-0.008, -3.574, -7.76], [-3.109, -8.988, -7.757], [-1.55, -6.281, -7.699], [1.547, -6.274, -7.669], [-3.106, -0.009, -7.208], [0.005, -0.024, -7.207], [-4.659, -2.678, -7.19], [-1.548, -8.082, -7.164], [-1.558, -2.674, -7.171], [-3.099, -5.364, -7.15], [1.548, -8.087, -7.154], [-0.01, -5.37, -7.132], [-1.553, -8.079, -5.265], [-3.105, -5.37, -5.255], [-4.66, -2.681, -5.288], [1.553, -8.081, -5.261], [-0.002, -5.37, -5.246], [-1.554, -2.681, -5.275], [-3.108, -0.01, -5.299], [0.004, -0.014, -5.299], [-3.105, -8.977, -4.684], [1.554, -6.278, -4.68], [-0.0, -3.578, -4.677], [-0.001, -8.976, -4.681], [-1.555, -6.278, -4.677], [-3.108, -3.579, -4.68], [-4.658, -0.897, -4.683], [-1.554, -0.894, -4.684], [-3.106, -8.966, -2.781], [1.553, -6.276, -2.781], [0.0, -3.586, -2.781], [0.0, -8.966, -2.781], [-1.553, -6.276, -2.781], [-3.106, -3.586, -2.781], [-4.659, -0.897, -2.781], [-1.553, -0.897, -2.781], [-1.553, -8.069, -2.193], [-3.106, -5.38, -2.193], [-4.659, -2.69, -2.193], [1.553, -8.069, -2.193], [0.0, -5.38, -2.193], [-1.553, -2.69, -2.193], [-3.106, 0.0, -2.193], [0.0, 0.0, -2.193], [-1.553, -8.069, -0.294], [-3.106, -5.38, -0.294], [-4.659, -2.69, -0.294], [1.553, -8.069, -0.294], [0.0, -5.38, -0.294], [-1.553, -2.69, -0.294], [-3.106, 0.0, -0.294], [0.0, 0.0, -0.294], [-3.106, -8.966, 0.294], [1.553, -6.276, 0.294], [0.0, -3.586, 0.294], [0.0, -8.966, 0.294], [-1.553, -6.276, 0.294], [-3.106, -3.586, 0.294], [-4.659, -0.897, 0.294], [-1.553, -0.897, 0.294], [-3.106, -8.966, 2.193], [1.553, -6.276, 2.193], [0.0, -3.586, 2.193], [0.0, -8.966, 2.193], [-1.553, -6.276, 2.193], [-3.106, -3.586, 2.193], [-4.659, -0.897, 2.193], [-1.553, -0.897, 2.193], [-1.553, -8.069, 2.781], [-3.106, -5.38, 2.781], [-4.659, -2.69, 2.781], [1.553, -8.069, 2.781], [0.0, -5.38, 2.781], [-1.553, -2.69, 2.781], [-3.106, 0.0, 2.781], [0.0, 0.0, 2.781], [-1.562, -8.07, 4.696], [-3.11, -5.387, 4.685], [-4.658, -2.687, 4.682], [1.558, -8.072, 4.705], [0.0, -5.388, 4.704], [-1.549, -2.688, 4.694], [-3.104, 0.009, 4.691], [0.004, 0.007, 4.685], [-3.104, -8.972, 5.284], [1.558, -6.283, 5.274], [0.008, -3.588, 5.25], [-0.006, -8.955, 5.266], [-1.564, -6.281, 5.264], [-3.108, -3.594, 5.235], [-4.657, -0.891, 5.249], [-1.546, -0.884, 5.25], [-3.107, -3.596, 7.135], [-4.65, -0.894, 7.156], [-1.54, -0.878, 7.161], [0.017, -3.589, 7.172], [-0.017, -8.94, 7.183], [-1.577, -6.272, 7.185], [1.56, -6.287, 7.215], [-3.104, -8.986, 7.231], [-1.563, -2.683, 7.652], [0.001, -10.741, 7.71], [-0.016, -5.391, 7.704], [-4.628, -2.679, 7.707], [1.544, -8.09, 7.758], [-1.564, -8.05, 7.781], [-3.108, -5.353, 7.771], [-6.19, -0.035, 7.78], [-1.559, -2.699, 9.536], [0.01, -10.72, 9.594], [-4.63, -2.691, 9.63], [-0.029, -5.373, 9.634], [-1.605, -8.018, 9.733], [1.544, -8.102, 9.719], [-3.151, -5.311, 9.736], [-6.167, -0.098, 9.763], [0.004, -3.557, 9.993], [1.522, -6.276, 10.136], [-1.631, -0.953, 10.217], [-3.106, -9.038, 10.21], [-0.07, -8.978, 10.315], [-3.072, -3.471, 10.346], [-1.6, -6.196, 10.37], [-4.505, -0.949, 10.361], [-2.81, -1.633, 12.481], [-0.597, -3.112, 12.596], [0.479, -6.687, 12.645], [1.765, -10.115, 12.676], [-0.617, -9.144, 12.795], [-1.8, -5.455, 12.83], [-3.519, -3.965, 14.187], [-2.409, -7.586, 14.266], [-4.489, -0.447, 14.273], [-0.697, -1.187, 14.434], [0.311, -4.741, 14.505], [1.391, -8.284, 14.538], [-1.986, -5.494, 15.873], [-0.924, -9.075, 15.884], [-2.998, -1.96, 15.815], [0.394, -6.696, 16.44], [1.448, -10.269, 16.339], [-0.643, -3.1, 16.393], [-4.452, -4.314, 16.829], [-3.404, -7.915, 16.883], [-5.48, -0.706, 16.812], [-0.502, -5.011, 18.326], [0.581, -8.676, 18.415], [-1.548, -1.288, 18.312], [-2.904, -5.833, 18.345], [-1.847, -9.393, 18.381], [-3.939, -2.204, 18.279], [-4.48, -4.389, 19.808], [-3.379, -7.95, 19.931], [-5.466, -0.74, 19.844], [0.431, -6.708, 20.33], [1.496, -10.245, 20.453], [-0.628, -3.076, 20.151], [-1.937, -5.607, 20.82], [-0.922, -9.107, 20.943], [-2.971, -1.98, 20.692]]}, "structure_relaxed_in_r2scan": {"lattice_angstrom": [[-6.212, 0.0, 0.0], [3.106, -10.759, 0.0], [-2.615, 4.378, 36.597]], "species": ["Rh", "Te", "Rh", "Te", "Rh", "Te", "Rh", "Rh", "Te", "Te", "Te", "Rh", "Rh", "Rh", "N", "N", "N", "N", "N", "N", "N", "N", "Al", "Al", "Al", "Al", "Al", "Al", "Al", "Al", "N", "N", "N", "N", "N", "N", "N", "N", "Al", "Al", "Al", "Al", "Al", "Al", "Al", "Al", "N", "N", "N", "N", "N", "N", "N", "N", "Al", "Al", "Al", "Al", "Al", "Al", "Al", "Al", "N", "N", "N", "N", "N", "N", "N", "N", "Al", "Al", "Al", "Al", "Al", "Al", "Al", "Al", "N", "N", "N", "N", "N", "N", "N", "N", "Al", "Al", "Al", "Al", "Al", "Al", "Al", "Al", "N", "N", "N", "N", "N", "N", "N", "N", "Al", "Al", "Al", "Al", "Al", "Al", "Al", "Al", "N", "N", "N", "N", "N", "N", "N", "N", "Al", "Al", "Al", "Al", "Al", "Al", "Al", "Al", "N", "N", "N", "N", "N", "N", "N", "N", "Al", "Al", "Al", "Al", "Al", "Al", "Al", "Al", "N", "N", "N", "N", "N", "N", "N", "N", "Al", "Al", "Al", "Al", "Al", "Al", "Al", "Al", "Rh", "Te", "Te", "Te", "Rh", "Rh", "Te", "Te", "Te", "Rh", "Rh", "Rh", "Rh", "Rh", "Rh", "Te", "Te", "Te", "Rh", "Rh", "Rh", "Rh", "Rh", "Rh", "Te", "Te", "Te", "Rh", "Rh", "Rh", "Te", "Te", "Te", "Rh", "Rh", "Rh"], "cartesian_positions_angstrom": [[-4.391, -5.835, -14.446], [-0.898, -8.409, -14.48], [-5.396, -1.782, -14.049], [-1.788, -4.944, -14.264], [-3.495, -8.799, -14.45], [-2.879, -1.273, -13.998], [0.661, -9.806, -12.696], [-1.366, -2.967, -12.555], [0.056, 0.227, -12.402], [-4.857, -3.517, -12.289], [1.731, -7.497, -12.266], [-0.076, -5.622, -12.245], [-1.852, -8.13, -12.202], [-3.019, -5.344, -12.113], [0.033, -10.714, -10.364], [-1.556, -2.699, -10.334], [0.01, -0.004, -10.248], [-4.688, -2.748, -10.285], [1.572, -8.013, -10.108], [-0.017, -5.4, -10.108], [-1.565, -8.075, -10.12], [-3.113, -5.38, -10.022], [-4.59, -0.882, -9.787], [-1.591, -0.911, -9.784], [-0.006, -8.981, -9.703], [-3.067, -3.582, -9.672], [-0.071, -3.598, -9.644], [-3.094, -8.952, -9.608], [-1.56, -6.295, -9.607], [1.538, -6.233, -9.522], [-4.649, -0.907, -7.848], [-1.55, -0.903, -7.829], [0.006, -8.972, -7.763], [-3.105, -3.559, -7.756], [-0.009, -3.576, -7.747], [-3.111, -8.983, -7.724], [-1.553, -6.281, -7.69], [1.543, -6.271, -7.652], [-3.098, -0.006, -7.219], [0.003, -0.025, -7.207], [-4.66, -2.678, -7.186], [-1.545, -8.08, -7.164], [-1.558, -2.669, -7.175], [-3.1, -5.363, -7.156], [1.545, -8.082, -7.148], [-0.015, -5.371, -7.132], [-1.552, -8.077, -5.257], [-3.105, -5.368, -5.251], [-4.661, -2.683, -5.278], [1.552, -8.077, -5.249], [-0.005, -5.368, -5.239], [-1.554, -2.681, -5.271], [-3.106, -0.008, -5.295], [0.003, -0.013, -5.29], [-3.105, -8.975, -4.69], [1.553, -6.274, -4.686], [-0.002, -3.578, -4.682], [-0.001, -8.974, -4.686], [-1.556, -6.277, -4.683], [-3.107, -3.58, -4.685], [-4.656, -0.897, -4.69], [-1.554, -0.894, -4.69], [-3.106, -8.966, -2.781], [1.553, -6.276, -2.781], [0.0, -3.586, -2.781], [0.0, -8.966, -2.781], [-1.553, -6.276, -2.781], [-3.106, -3.586, -2.781], [-4.659, -0.897, -2.781], [-1.553, -0.897, -2.781], [-1.553, -8.069, -2.193], [-3.106, -5.38, -2.193], [-4.659, -2.69, -2.193], [1.553, -8.069, -2.193], [0.0, -5.38, -2.193], [-1.553, -2.69, -2.193], [-3.106, 0.0, -2.193], [0.0, 0.0, -2.193], [-1.553, -8.069, -0.294], [-3.106, -5.38, -0.294], [-4.659, -2.69, -0.294], [1.553, -8.069, -0.294], [0.0, -5.38, -0.294], [-1.553, -2.69, -0.294], [-3.106, 0.0, -0.294], [0.0, 0.0, -0.294], [-3.106, -8.966, 0.294], [1.553, -6.276, 0.294], [0.0, -3.586, 0.294], [0.0, -8.966, 0.294], [-1.553, -6.276, 0.294], [-3.106, -3.586, 0.294], [-4.659, -0.897, 0.294], [-1.553, -0.897, 0.294], [-3.106, -8.966, 2.193], [1.553, -6.276, 2.193], [0.0, -3.586, 2.193], [0.0, -8.966, 2.193], [-1.553, -6.276, 2.193], [-3.106, -3.586, 2.193], [-4.659, -0.897, 2.193], [-1.553, -0.897, 2.193], [-1.553, -8.069, 2.781], [-3.106, -5.38, 2.781], [-4.659, -2.69, 2.781], [1.553, -8.069, 2.781], [0.0, -5.38, 2.781], [-1.553, -2.69, 2.781], [-3.106, 0.0, 2.781], [0.0, 0.0, 2.781], [-1.56, -8.067, 4.692], [-3.109, -5.384, 4.683], [-4.657, -2.687, 4.676], [1.558, -8.07, 4.698], [0.001, -5.388, 4.696], [-1.549, -2.687, 4.685], [-3.103, 0.01, 4.686], [0.006, 0.007, 4.678], [-3.103, -8.973, 5.292], [1.559, -6.281, 5.285], [0.008, -3.59, 5.254], [-0.005, -8.953, 5.273], [-1.562, -6.278, 5.278], [-3.107, -3.592, 5.247], [-4.657, -0.892, 5.256], [-1.544, -0.885, 5.256], [-3.106, -3.596, 7.137], [-4.648, -0.896, 7.151], [-1.538, -0.881, 7.153], [0.016, -3.591, 7.154], [-0.016, -8.937, 7.177], [-1.575, -6.271, 7.191], [1.561, -6.282, 7.211], [-3.103, -8.987, 7.22], [-1.558, -2.685, 7.674], [0.005, -10.741, 7.72], [-0.014, -5.384, 7.738], [-4.635, -2.682, 7.724], [1.549, -8.088, 7.78], [-1.566, -8.053, 7.804], [-3.107, -5.352, 7.8], [-6.188, -0.036, 7.802], [-1.55, -2.697, 9.534], [0.02, -10.711, 9.585], [-4.636, -2.687, 9.622], [-0.025, -5.368, 9.644], [-1.607, -8.021, 9.74], [1.546, -8.094, 9.704], [-3.145, -5.308, 9.753], [-6.164, -0.089, 9.753], [0.004, -3.549, 10.05], [1.524, -6.277, 10.174], [-1.624, -0.951, 10.24], [-3.118, -9.036, 10.25], [-0.056, -8.975, 10.325], [-3.072, -3.454, 10.348], [-1.588, -6.196, 10.399], [-4.502, -0.936, 10.358], [-2.833, -1.609, 12.48], [-0.626, -3.113, 12.635], [0.5, -6.696, 12.666], [1.769, -10.096, 12.721], [-0.64, -9.147, 12.776], [-1.787, -5.466, 12.877], [-3.531, -3.973, 14.232], [-2.426, -7.597, 14.324], [-4.492, -0.433, 14.326], [-0.704, -1.184, 14.472], [0.309, -4.755, 14.536], [1.362, -8.275, 14.55], [-2.006, -5.491, 15.906], [-0.965, -9.112, 15.923], [-3.018, -1.98, 15.844], [0.355, -6.731, 16.473], [1.421, -10.262, 16.362], [-0.659, -3.126, 16.396], [-4.487, -4.371, 16.869], [-3.446, -7.959, 16.918], [-5.528, -0.731, 16.848], [-0.552, -5.038, 18.356], [0.509, -8.61, 18.5], [-1.62, -1.198, 18.357], [-2.955, -5.895, 18.388], [-1.902, -9.39, 18.428], [-3.98, -2.195, 18.27], [-4.527, -4.363, 19.772], [-3.407, -7.98, 20.052], [-5.506, -0.744, 19.871], [0.422, -6.715, 20.46], [1.463, -10.237, 20.515], [-0.683, -3.045, 20.083], [-1.959, -5.655, 20.838], [-0.91, -9.104, 21.017], [-3.019, -2.01, 20.676]]}}], "notes_on_the_results": {"notes": ["the search could add or remove atoms at the chemical potentials given, as if from a reservoir, and the interface energy includes what that gained; had the two crystals been their only source, with pure elements left over, the same cells would give 2.22 J/m², or less if those elements reacted in turn"]}, "run_times": ["structure search with the learned potential PET-MAD, 2 runs (194 to 210 atoms): 756 to 768 s each on 16 vCPUs (AMD EPYC).", "r²SCAN relaxation in our DFT code, 2 runs (194 to 210 atoms): 328 to 727 s each on 16 vCPUs (Intel Xeon).", "r²SCAN single point in our DFT code (210 atoms): 2,761 s on 16 vCPUs (Intel Xeon).", "r²SCAN single point in our DFT code (194 atoms): 335 s on 16 vCPUs (Intel Xeon)."]}